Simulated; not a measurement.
{"series": "Selective deposition: each precursor on a layer of Et₂S₂ [diethyl disulfide] on bare Cu(111)", "what_changes": "the precursor", "about": "These values are gathered from the members' own records, and the series may have further members that aren't given here. A pair of members is compared in the methods that have both. The methods disagree on it if two put it in opposite orders, each by more than any stated margin, and it's otherwise too close to tell if one is within that margin. Signs are counted likewise. A percentage is null where the mean size is within the margin. Agreement between methods doesn't show that they're right.", "quantities": [{"quantity": "the whole precursor's adsorption energy on the full layer, in eV", "methods_and_checks": ["Plane-wave PAW DFT on slabs in the DFT code. Learned potentials proposed the structures, r²SCAN+rVV10 converged them, and any other method is a single point on those. Energies have no zero-point terms. Each member has the fastest of its searched reactions, by transition-state theory at 250 °C and 10 Pa, so the sort can change along the series. A product can fall back until its by-product leaves, or until a further step uses it up, which is assumed to take a second. An H atom that splits off an arriving molecule on a metal is assumed not to return. The layer is one packing in a small periodic cell, on an ideal slab, and a missing molecule repeats in every cell. A real layer has a range of gaps, and boundaries and dirt, and can spread aside to make room. A co-reactant can also change it, as by hydrolysing a silane's remaining ligands. So these numbers don't say whether a real film grows. No barrier in a layer has been checked against a measurement. Forty cases on layers were searched again, from another seed and with twice the effort. In r²SCAN+rVV10, 76 bound states moved by 0.06 eV on average (5% of the binding), and three were lower by 0.2 to 0.9 eV. 126 reactions' tops moved by 0.15 eV (13% of their mean distance from the gas's level): 12 were lower by 0.2 to 1.3 eV, and 14 higher by 0.2 to 1.0. So the fastest rate at 250 °C moved over a hundredfold on 17 of 75 faces. Both searches share their potentials and their rules for sites, and can miss the same path. These are calculated steps on ideal slabs, and no forecast of whether or where a film grows, even where the methods agree. A rule that we built on such steps called 22 of 50 published cases of selective deposition rightly (44%), where always saying “no selectivity” gets 25."], "members": [{"member": "HfCl₄ [hafnium tetrachloride]", "r²SCAN+rVV10": -0.79, "rev-vdW-DF2": -0.4, "optB88-vdW": -0.59}, {"member": "Ru(EtCp)₂ [bis(ethylcyclopentadienyl)ruthenium]", "r²SCAN+rVV10": -0.73, "rev-vdW-DF2": -0.63, "optB88-vdW": -0.95}], "agreement": {"margin": 0.1, "all methods": {"on_each_member's_sign": {"agree": 2, "disagree": 0}, "on_each_pair's_order": {"agree": 0, "disagree": 0, "too_close_to_tell": 1}}, "rev-vdW-DF2 against r²SCAN+rVV10": {"on_each_member's_sign": {"agree": 2, "disagree": 0}, "on_each_pair's_order": {"agree": 0, "disagree": 0, "too_close_to_tell": 1}, "mean_difference": 0.245, "mean_absolute_difference_as_percent_of_the_mean_size": 32.2, "mean_absolute_difference_in_changes_between_members_as_percent_of_their_mean_size": null}, "optB88-vdW against r²SCAN+rVV10": {"on_each_member's_sign": {"agree": 2, "disagree": 0}, "on_each_pair's_order": {"agree": 0, "disagree": 0, "too_close_to_tell": 1}, "mean_difference": -0.01, "mean_absolute_difference_as_percent_of_the_mean_size": 27.6, "mean_absolute_difference_in_changes_between_members_as_percent_of_their_mean_size": null}}}, {"quantity": "the energy of the fastest reaction's top on the full layer, from the reactants, in eV", "methods_and_checks": ["Plane-wave PAW DFT on slabs in the DFT code. Learned potentials proposed the structures, r²SCAN+rVV10 converged them, and any other method is a single point on those. Energies have no zero-point terms. Each member has the fastest of its searched reactions, by transition-state theory at 250 °C and 10 Pa, so the sort can change along the series. A product can fall back until its by-product leaves, or until a further step uses it up, which is assumed to take a second. An H atom that splits off an arriving molecule on a metal is assumed not to return. The layer is one packing in a small periodic cell, on an ideal slab, and a missing molecule repeats in every cell. A real layer has a range of gaps, and boundaries and dirt, and can spread aside to make room. A co-reactant can also change it, as by hydrolysing a silane's remaining ligands. So these numbers don't say whether a real film grows. No barrier in a layer has been checked against a measurement. Forty cases on layers were searched again, from another seed and with twice the effort. In r²SCAN+rVV10, 76 bound states moved by 0.06 eV on average (5% of the binding), and three were lower by 0.2 to 0.9 eV. 126 reactions' tops moved by 0.15 eV (13% of their mean distance from the gas's level): 12 were lower by 0.2 to 1.3 eV, and 14 higher by 0.2 to 1.0. So the fastest rate at 250 °C moved over a hundredfold on 17 of 75 faces. Both searches share their potentials and their rules for sites, and can miss the same path. These are calculated steps on ideal slabs, and no forecast of whether or where a film grows, even where the methods agree. A rule that we built on such steps called 22 of 50 published cases of selective deposition rightly (44%), where always saying “no selectivity” gets 25."], "members": [{"member": "HfCl₄ [hafnium tetrachloride]", "note": "[C₂H₅S]* + HfCl₄ → Cl* + [C₂H₅S]HfCl₃, where the inhibitor's group is in square brackets. Its top is a constrained structure, and no saddle. Its products apart lie higher still.", "r²SCAN+rVV10": -0.48, "rev-vdW-DF2": -0.35, "optB88-vdW": -0.59}, {"member": "Ru(EtCp)₂ [bis(ethylcyclopentadienyl)ruthenium]", "note": "Ru(EtCp)₂ → C₁₄H₁₇Ru* + H*, by C–H scission. Somewhere on its path inhibitors have moved across the face, with no barrier calculated for that.", "r²SCAN+rVV10": 0.88, "rev-vdW-DF2": 1.09, "optB88-vdW": 0.88}], "agreement": {"margin": 0.1, "all methods": {"on_each_member's_sign": {"agree": 2, "disagree": 0}, "on_each_pair's_order": {"agree": 1, "disagree": 0}}, "rev-vdW-DF2 against r²SCAN+rVV10": {"on_each_member's_sign": {"agree": 2, "disagree": 0}, "on_each_pair's_order": {"agree": 1, "disagree": 0}, "mean_difference": 0.17, "mean_absolute_difference_as_percent_of_the_mean_size": 25.0, "mean_absolute_difference_in_changes_between_members_as_percent_of_their_mean_size": 5.9}, "optB88-vdW against r²SCAN+rVV10": {"on_each_member's_sign": {"agree": 2, "disagree": 0}, "on_each_pair's_order": {"agree": 1, "disagree": 0}, "mean_difference": -0.055, "mean_absolute_difference_as_percent_of_the_mean_size": 8.1, "mean_absolute_difference_in_changes_between_members_as_percent_of_their_mean_size": 8.1}}}, {"quantity": "the whole precursor's adsorption energy on the layer with one molecule missing, in eV", "methods_and_checks": ["Plane-wave PAW DFT on slabs in the DFT code. Learned potentials proposed the structures, r²SCAN+rVV10 converged them, and any other method is a single point on those. Energies have no zero-point terms. Each member has the fastest of its searched reactions, by transition-state theory at 250 °C and 10 Pa, so the sort can change along the series. A product can fall back until its by-product leaves, or until a further step uses it up, which is assumed to take a second. An H atom that splits off an arriving molecule on a metal is assumed not to return. The layer is one packing in a small periodic cell, on an ideal slab, and a missing molecule repeats in every cell. A real layer has a range of gaps, and boundaries and dirt, and can spread aside to make room. A co-reactant can also change it, as by hydrolysing a silane's remaining ligands. So these numbers don't say whether a real film grows. No barrier in a layer has been checked against a measurement. Forty cases on layers were searched again, from another seed and with twice the effort. In r²SCAN+rVV10, 76 bound states moved by 0.06 eV on average (5% of the binding), and three were lower by 0.2 to 0.9 eV. 126 reactions' tops moved by 0.15 eV (13% of their mean distance from the gas's level): 12 were lower by 0.2 to 1.3 eV, and 14 higher by 0.2 to 1.0. So the fastest rate at 250 °C moved over a hundredfold on 17 of 75 faces. Both searches share their potentials and their rules for sites, and can miss the same path. These are calculated steps on ideal slabs, and no forecast of whether or where a film grows, even where the methods agree. A rule that we built on such steps called 22 of 50 published cases of selective deposition rightly (44%), where always saying “no selectivity” gets 25."], "members": [{"member": "HfCl₄ [hafnium tetrachloride]", "r²SCAN+rVV10": -1.79, "rev-vdW-DF2": -1.53, "optB88-vdW": -1.77}, {"member": "Ru(EtCp)₂ [bis(ethylcyclopentadienyl)ruthenium]", "r²SCAN+rVV10": -1.1, "rev-vdW-DF2": -0.92, "optB88-vdW": -1.25}], "agreement": {"margin": 0.1, "all methods": {"on_each_member's_sign": {"agree": 2, "disagree": 0}, "on_each_pair's_order": {"agree": 1, "disagree": 0}}, "rev-vdW-DF2 against r²SCAN+rVV10": {"on_each_member's_sign": {"agree": 2, "disagree": 0}, "on_each_pair's_order": {"agree": 1, "disagree": 0}, "mean_difference": 0.22, "mean_absolute_difference_as_percent_of_the_mean_size": 15.2, "mean_absolute_difference_in_changes_between_members_as_percent_of_their_mean_size": 11.6}, "optB88-vdW against r²SCAN+rVV10": {"on_each_member's_sign": {"agree": 2, "disagree": 0}, "on_each_pair's_order": {"agree": 1, "disagree": 0}, "mean_difference": -0.065, "mean_absolute_difference_as_percent_of_the_mean_size": 5.9, "mean_absolute_difference_in_changes_between_members_as_percent_of_their_mean_size": 24.6}}}, {"quantity": "the energy of the fastest reaction's top on the layer with one molecule missing, from the reactants, in eV", "methods_and_checks": ["Plane-wave PAW DFT on slabs in the DFT code. Learned potentials proposed the structures, r²SCAN+rVV10 converged them, and any other method is a single point on those. Energies have no zero-point terms. Each member has the fastest of its searched reactions, by transition-state theory at 250 °C and 10 Pa, so the sort can change along the series. A product can fall back until its by-product leaves, or until a further step uses it up, which is assumed to take a second. An H atom that splits off an arriving molecule on a metal is assumed not to return. The layer is one packing in a small periodic cell, on an ideal slab, and a missing molecule repeats in every cell. A real layer has a range of gaps, and boundaries and dirt, and can spread aside to make room. A co-reactant can also change it, as by hydrolysing a silane's remaining ligands. So these numbers don't say whether a real film grows. No barrier in a layer has been checked against a measurement. Forty cases on layers were searched again, from another seed and with twice the effort. In r²SCAN+rVV10, 76 bound states moved by 0.06 eV on average (5% of the binding), and three were lower by 0.2 to 0.9 eV. 126 reactions' tops moved by 0.15 eV (13% of their mean distance from the gas's level): 12 were lower by 0.2 to 1.3 eV, and 14 higher by 0.2 to 1.0. So the fastest rate at 250 °C moved over a hundredfold on 17 of 75 faces. Both searches share their potentials and their rules for sites, and can miss the same path. These are calculated steps on ideal slabs, and no forecast of whether or where a film grows, even where the methods agree. A rule that we built on such steps called 22 of 50 published cases of selective deposition rightly (44%), where always saying “no selectivity” gets 25."], "members": [{"member": "HfCl₄ [hafnium tetrachloride]", "note": "HfCl₄ → HfCl₃* + Cl*. Somewhere on its path inhibitors have moved across the face, with no barrier calculated for that.", "r²SCAN+rVV10": -1.48, "rev-vdW-DF2": -1.1, "optB88-vdW": -1.19}, {"member": "Ru(EtCp)₂ [bis(ethylcyclopentadienyl)ruthenium]", "note": "Ru(EtCp)₂ → C₁₄H₁₇Ru* + H*, by C–H scission. Somewhere on its path inhibitors have moved across the face, with no barrier calculated for that.", "r²SCAN+rVV10": 0.09, "rev-vdW-DF2": 0.31, "optB88-vdW": 0.06}], "agreement": {"margin": 0.1, "all methods": {"on_each_member's_sign": {"agree": 1, "disagree": 0, "too_close_to_tell": 1}, "on_each_pair's_order": {"agree": 1, "disagree": 0}}, "rev-vdW-DF2 against r²SCAN+rVV10": {"on_each_member's_sign": {"agree": 1, "disagree": 0, "too_close_to_tell": 1}, "on_each_pair's_order": {"agree": 1, "disagree": 0}, "mean_difference": 0.3, "mean_absolute_difference_as_percent_of_the_mean_size": 38.2, "mean_absolute_difference_in_changes_between_members_as_percent_of_their_mean_size": 10.2}, "optB88-vdW against r²SCAN+rVV10": {"on_each_member's_sign": {"agree": 1, "disagree": 0, "too_close_to_tell": 1}, "on_each_pair's_order": {"agree": 1, "disagree": 0}, "mean_difference": 0.13, "mean_absolute_difference_as_percent_of_the_mean_size": 20.4, "mean_absolute_difference_in_changes_between_members_as_percent_of_their_mean_size": 20.4}}}]}